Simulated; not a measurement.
{"series": "The ions of CrO2Brₙ, in the gas", "what_changes": "the number of Br ligands, n", "about": "These values are gathered from the members' own records, and the series may have further members that aren't given here. A pair of members is compared in the methods that have both. The methods disagree on it if two put it in opposite orders, each by more than any stated margin, and it's otherwise too close to tell if one is within that margin. Signs are counted likewise. A percentage is null where the mean size is within the margin. Agreement between methods doesn't show that they're right.", "quantities": [{"quantity": "the vertical ionisation energy, in eV", "methods_and_checks": ["Single points in PySCF, in a triple-zeta basis with diffuse functions (quadruple zeta for CCSD(T)), on ωB97X-D3(BJ) structures, with a shared spin–orbit shift and, unless the value is vertical, zero-point energy. A member may never have been made. The check that follows covers only the members that are marked as within it. On 24 measured vertical ionisation energies of transition metals' compounds (d⁰ and d¹⁰ halides and oxides, metallocenes and two carbonyls), ωB97M-V is off by a mean of 0.22 eV (2.3%), which passes the limit of 5% that was set beforehand, as do its trends."], "members": [{"member": "CrO2", "note": "The double hybrid lies 1.39 eV outside the other functionals' range for this value. Either side may be wrong, as where one determinant describes a species badly. In ωB97M-V, CrO2⁺ at the neutral's structure is a mixture of spins (⟨S²⟩ is 1.45, against 0.75 for a pure doublet), and no energy is corrected for that. Its own record has more doubts.", "ωB97M-V": 10.3, "PBE0-D3(BJ)": 10.27, "r²SCAN-D4": 10.01, "B2GP-PLYP-D3(BJ)": 11.69, "CCSD(T)": 10.38}, {"member": "CrO2Br", "note": "The double hybrid lies 2.62 eV outside the other functionals' range for this value. Either side may be wrong, as where one determinant describes a species badly. In ωB97M-V, CrO2Br⁺ at the neutral's structure is a mixture of spins (⟨S²⟩ is 0.24, against 0.00 for a pure singlet), and no energy is corrected for that. Its own record has more doubts.", "ωB97M-V": 10.95, "PBE0-D3(BJ)": 10.82, "r²SCAN-D4": 10.37, "B2GP-PLYP-D3(BJ)": 13.56, "CCSD(T)": 10.98}, {"member": "CrO2Br2", "note": "The double hybrid lies 0.72 eV outside the other functionals' range for this value. Either side may be wrong, as where one determinant describes a species badly. In the reference determinant of CCSD(T), CrO2Br2⁺ at the neutral's structure is a mixture of spins (⟨S²⟩ is 1.45, against 0.75 for a pure doublet), which makes CCSD(T) and B2GP-PLYP-D3(BJ) less sure.", "ωB97M-V": 10.93, "PBE0-D3(BJ)": 10.82, "r²SCAN-D4": 10.79, "B2GP-PLYP-D3(BJ)": 11.65, "CCSD(T)": 11.27}], "agreement": {"margin": 0.05, "all methods": {"on_each_member's_sign": {"agree": 3, "disagree": 0}, "on_each_pair's_order": {"agree": 1, "disagree": 1, "too_close_to_tell": 1}}, "PBE0-D3(BJ) against ωB97M-V": {"on_each_member's_sign": {"agree": 3, "disagree": 0}, "on_each_pair's_order": {"agree": 2, "disagree": 0, "too_close_to_tell": 1}, "mean_difference": -0.09, "mean_absolute_difference_as_percent_of_the_mean_size": 0.8, "mean_absolute_difference_in_changes_between_members_as_percent_of_their_mean_size": 15.4}, "r²SCAN-D4 against ωB97M-V": {"on_each_member's_sign": {"agree": 3, "disagree": 0}, "on_each_pair's_order": {"agree": 2, "disagree": 0, "too_close_to_tell": 1}, "mean_difference": -0.337, "mean_absolute_difference_as_percent_of_the_mean_size": 3.1, "mean_absolute_difference_in_changes_between_members_as_percent_of_their_mean_size": 67.7}, "B2GP-PLYP-D3(BJ) against ωB97M-V": {"on_each_member's_sign": {"agree": 3, "disagree": 0}, "on_each_pair's_order": {"agree": 1, "disagree": 0, "too_close_to_tell": 2}, "mean_difference": 1.57, "mean_absolute_difference_as_percent_of_the_mean_size": 14.7, "mean_absolute_difference_in_changes_between_members_as_percent_of_their_mean_size": 290.8}, "CCSD(T) against ωB97M-V": {"on_each_member's_sign": {"agree": 3, "disagree": 0}, "on_each_pair's_order": {"agree": 2, "disagree": 0, "too_close_to_tell": 1}, "mean_difference": 0.15, "mean_absolute_difference_as_percent_of_the_mean_size": 1.4, "mean_absolute_difference_in_changes_between_members_as_percent_of_their_mean_size": 47.7}}}, {"quantity": "the adiabatic ionisation energy, in eV", "methods_and_checks": ["Single points in PySCF, in a triple-zeta basis with diffuse functions (quadruple zeta for CCSD(T)), on ωB97X-D3(BJ) structures, with a shared spin–orbit shift and, unless the value is vertical, zero-point energy. A member may never have been made. Each ion has the lowest form that any start reached. Other isomers weren't searched for, and may lie lower. The check that follows covers only the members that are marked as within it. On 23 measured adiabatic ionisation energies of transition metals' compounds (small oxides, carbonyls, Cp compounds and three monofluorides), ωB97M-V is off by a mean of 0.22 eV (2.9%), which passes the limit of 5% that was set beforehand, as do its trends."], "members": [{"member": "CrO2", "note": "It's within the check. ωB97M-V is 0.49 eV from CCSD(T) for this value, so the main value is unsure. CCSD(T) is unsure, since its triples move it by 0.64 eV for this value. Its own record has more doubts.", "ωB97M-V": 9.87, "PBE0-D3(BJ)": 9.9, "r²SCAN-D4": 9.5, "B2GP-PLYP-D3(BJ)": 8.68, "CCSD(T)": 9.38}, {"member": "CrO2Br", "note": "The methods disagree on the spin of CrO2Br⁺: the triplet is lower in ωB97M-V, by up to 0.12 eV. The relaxed CrO2Br⁺ is taken as the singlet in every method. ωB97M-V is 0.76 eV from CCSD(T) for this value, so the main value is unsure. Its own record has more doubts.", "ωB97M-V": 10.61, "PBE0-D3(BJ)": 10.49, "r²SCAN-D4": 10.11, "B2GP-PLYP-D3(BJ)": 8.86, "CCSD(T)": 9.86}, {"member": "CrO2Br2", "note": "CrO2Br2⁺ has 1 new O–Br contact at a bonding distance (1.80 Å). So this value isn't comparable with an intact ion's. ωB97M-V is 0.68 eV from CCSD(T) for this value, so the main value is unsure. CCSD(T) is unsure, since its triples move it by 0.88 eV for this value. Its own record has more doubts.", "ωB97M-V": 10.64, "PBE0-D3(BJ)": 10.67, "r²SCAN-D4": 11.11, "CCSD(T)": 11.32}]}, {"quantity": "the adiabatic electron affinity, in eV", "methods_and_checks": ["Single points in PySCF, in a triple-zeta basis with diffuse functions (quadruple zeta for CCSD(T)), on ωB97X-D3(BJ) structures, with a shared spin–orbit shift and, unless the value is vertical, zero-point energy. A member may never have been made. Each ion has the lowest form that any start reached. Other isomers weren't searched for, and may lie lower. The check that follows covers only the members that are marked as within it. On 36 measured adiabatic electron affinities of transition metals' compounds (mostly oxides and carbonyls, with only two halides), ωB97M-V is off by a mean of 0.20 eV (9.8%), which passes the limit of 12% that was set beforehand, as do its trends."], "members": [{"member": "CrO2", "note": "It's within the check. In the reference determinant of B2GP-PLYP-D3(BJ), CrO2 is a mixture of spins (⟨S²⟩ is 2.19, against 2.00 for a pure triplet), which makes B2GP-PLYP-D3(BJ) less sure.", "ωB97M-V": 2.5, "PBE0-D3(BJ)": 2.51, "r²SCAN-D4": 2.51, "B2GP-PLYP-D3(BJ)": 2.19, "CCSD(T)": 2.44}, {"member": "CrO2Br", "note": "In B2GP-PLYP-D3(BJ) the adiabatic affinity is above the vertical detachment energy, by up to 0.13 eV in electronic energy, which a method's own lowest structures and states couldn't give. These are single points on ωB97X-D3(BJ)'s, so at least one of the two values is poor there.", "ωB97M-V": 3.69, "PBE0-D3(BJ)": 3.57, "r²SCAN-D4": 3.17, "B2GP-PLYP-D3(BJ)": 3.03, "CCSD(T)": 3.53}, {"member": "CrO2Br2", "note": "ωB97M-V is 0.59 eV from CCSD(T) for this value, so the main value is unsure. CCSD(T) is unsure, since its triples move it by 0.80 eV for this value. Its own record has more doubts.", "ωB97M-V": 4.25, "PBE0-D3(BJ)": 3.99, "r²SCAN-D4": 3.54, "CCSD(T)": 3.66}]}, {"quantity": "the peak of the total cross section for ionisation by electrons, in Å²", "methods_and_checks": ["The binary-encounter-Bethe (BEB) model, on PySCF's Hartree–Fock orbitals with its threshold moved to DFT's ionisation energy, or on G₀W₀'s levels from ωB97X-D3(BJ). Both have core potentials beyond Ne. On 1 measured peak cross section of a transition metal's compound, BEB on Hartree–Fock's levels is off by 0.30 Å² (2.0%), but that is too few to judge."], "members": [{"member": "CrO2", "note": "In the reference determinant of B2GP-PLYP-D3(BJ), CrO2 is a mixture of spins (⟨S²⟩ is 2.19, against 2.00 for a pure triplet), which makes B2GP-PLYP-D3(BJ) less sure.", "BEB on Hartree–Fock's levels": 5.76, "BEB on G₀W₀'s levels": 7.15}, {"member": "CrO2Br", "BEB on Hartree–Fock's levels": 8.78, "BEB on G₀W₀'s levels": 10.0}, {"member": "CrO2Br2", "BEB on Hartree–Fock's levels": 12.0, "BEB on G₀W₀'s levels": 14.0}], "agreement": {"BEB on G₀W₀'s levels against BEB on Hartree–Fock's levels": {"on_each_member's_sign": {"agree": 3, "disagree": 0}, "on_each_pair's_order": {"agree": 3, "disagree": 0}, "mean_difference": 1.54, "mean_absolute_difference_as_percent_of_the_mean_size": 17.4, "mean_absolute_difference_in_changes_between_members_as_percent_of_their_mean_size": 12.5}}}, {"quantity": "the mean static electronic polarisability, in Å³", "methods_and_checks": ["ωB97M-V without its VV10 term, in PySCF, with all electrons in x2c-TZVPPall and diffuse functions. The polarisability is the electronic part alone, from the dipole in small static fields. The check that follows covers only the members that are marked as within it. On 16 measured polarisabilities (of hydrides, halides, three metallocenes and OsO4), ωB97M-V is off by a mean of 0.31 Å³ (3.6%), which passes the limit of 6% that was set beforehand, as do its trends."], "members": [{"member": "CrO2", "note": "In the reference determinant of B2GP-PLYP-D3(BJ), CrO2 is a mixture of spins (⟨S²⟩ is 2.19, against 2.00 for a pure triplet), which makes B2GP-PLYP-D3(BJ) less sure.", "ωB97M-V": 5.49}, {"member": "CrO2Br", "ωB97M-V": 8.85}, {"member": "CrO2Br2", "ωB97M-V": 12.6}]}]}